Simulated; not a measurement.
{"formula": "VRh4Zn2Sn", "space_group": "P4/mmm", "property": "electric field gradients and quadrupole couplings", "method": {"name": "r²SCAN", "program": "dft", "known_error": "In our tests on 74 crystals, none a known magnet or with a U, 83 quadrupole couplings lay typically 10% from the measured ones, but small ones can be far off, and in four salts with nearly degenerate d orbitals Fe's Mössbauer splittings were mostly 1.6 to 3 times too large."}, "notes": ["The gradients are for atoms at rest. Vzz is the tensor's principal value of largest size. A coupling is the size of eQVzz/h, for the isotope's tabulated quadrupole moment Q (Stone, IAEA, INDC(NDS)-0833, 2021). A site's number counts its element's sites in the structure's order.", "Spin–orbit coupling is left out, which can move the gradients at and beside Sn. In our tests it moved some heavy elements' by next to nothing, and Bi's in Bi₂Se₃ by over half.", "The gradients are those of the magnetic state, whose order, uneven filling of the orbitals or slight distortion can give a site a gradient or an asymmetry that the structure's symmetry forbids. Where it makes a site's atoms differ, the largest is given. An NQR line leaves out the hyperfine field of that order, which would split it.", "The remaining notes are on the crystal's structure and ground state.", "r²SCAN can give a metal moments that are too large, or that the real one lacks, and can choose the wrong order."], "caution": "Some of these results are doubtful; see the notes after them.", "structure": {"cell": {"a": 4.312, "c": 6.12}, "sites": [["V", "1a", 0, 0, 0], ["Rh", "4i", 0, 0.5, 0.2431], ["Zn", "1b", 0, 0, 0.5], ["Zn", "1c", 0.5, 0.5, 0], ["Sn", "1d", 0.5, 0.5, 0.5]], "relaxed_in": "r²SCAN", "starting_structure": "a calculated one from the Open Quantum Materials Database"}, "values": {"sites": {"V": {"Vzz_1e21_V_per_m2": -6.09, "asymmetry": 0.0, "Vzz_axis": "along c", "isotope": "51V", "quadrupole_coupling_size_MHz": 7.66, "highest_NQR_line_MHz": 1.64}, "Rh": {"Vzz_1e21_V_per_m2": 2.74, "asymmetry": 0.67}, "Zn1": {"Vzz_1e21_V_per_m2": -1.33, "asymmetry": 0.0, "isotope": "67Zn", "quadrupole_coupling_size_MHz": 3.91, "highest_NQR_line_MHz": 1.17}, "Zn2": {"Vzz_1e21_V_per_m2": 2.23, "asymmetry": 0.0, "isotope": "67Zn", "quadrupole_coupling_size_MHz": 6.56, "highest_NQR_line_MHz": 1.97}, "Sn": {"Vzz_1e21_V_per_m2": -0.03}}}, "ground_state": {"method": "r²SCAN", "program": "dft", "energy_above_hull_meV_per_atom": 28, "magnetic_order": "antiferromagnetic"}, "notes_on_the_results": {"notes": ["By Löwdin's projections, V's d orbitals hold 3.72 electrons, and dxy + dx²−y² − (dxz + dyz)/2 − dz² is −0.41, with z along the axis of Vzz. These counts move charge from anions to cations, so they compare only between sites with like neighbours, and to about 0.03 electron. A positive imbalance makes Vzz more positive, but uneven p orbitals, which aren't counted, often outweigh it.", "At Rh, Zn1, Zn2 and Sn, a coarser mesh of k-points may change the gradient by up to a quarter, or by 0.04 × 10²¹ V/m² where it is small.", "At Sn the asymmetry comes out as 0.00. Only Vzz is given as a value, and it shows only that the gradient is near zero, since in a metal so small a one may be mostly the k-mesh's noise."]}, "run_times": {"this_property": ["r²SCAN single point with electric field gradients, 2 runs (16 atoms, spin-polarised): 29 s (392 k-points) and 69 s (864 k-points) on 16 vCPUs (AMD EPYC).", "r²SCAN single point (16 atoms, 400 k-points, spin-polarised): 46 s on 16 vCPUs (AMD EPYC).", "Together these used 38 vCPU-minutes."]}}